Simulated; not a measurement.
{"formula": "C7H8ClNO3S", "space_group": "Cc", "property": "effective masses", "method": {"name": "r²SCAN+rVV10 without spin–orbit coupling or phonons, as the bare bands' conductivity masses, averaged over each edge's carriers at 300 K", "program": "The DFT code and BoltzTraP2 26.3.1"}, "notes": ["A carrier's mass is the harmonic mean over directions.", "The distance to the next band is the least at one k-point, among the states within 0.1 eV of the edge.", "Coordinates of k are in the reciprocal axes of the conventional cell.", "The remaining notes are on the crystal's structure and ground state.", "In a crystal of molecules, the gap in r²SCAN+rVV10 was typically 35 to 45% narrower than by G₀W₀ in our tests."], "values": {"electron_mass_mₑ": 4.1, "electron_masses_by_direction_mₑ": {"at 17° from the normal to the ab plane": 2.4, "at 17° from a": 3.5, "along b": 44}, "electron_density_of_states_mass_mₑ": 3.9, "effective_density_of_conduction_states_at_300_K_per_cm3": 1.9e+20, "conduction_bottom_at": "zone-boundary point k = (0.5, 0.5, 0)", "distance_to_the_next_conduction_band_eV": 0.03, "hole_mass_mₑ": 7.4, "hole_masses_by_direction_mₑ": {"at 16° from the normal to the ab plane": 4.3, "along b": 8.2, "at 16° from a": 19}, "hole_density_of_states_mass_mₑ": 11, "effective_density_of_valence_states_at_300_K_per_cm3": 9.2e+20, "valence_top_at": "near k = (0.83, 0.83, −0.42)", "distance_to_the_next_valence_band_eV": 0.0}, "structure": {"cell": {"a": 7.094, "b": 31.432, "c": 4.901, "beta": 129.98}, "sites": [["C", "4a", 0, 0.0562, 0], ["C", "4a", 0.0346, 0.3436, 0.8816], ["C", "4a", 0.0549, 0.3815, 0.7573], ["C", "4a", 0.173, 0.1287, 0.2672], ["C", "4a", 0.1877, 0.0905, 0.1367], ["C", "4a", 0.3412, 0.1613, 0.3859], ["C", "4a", 0.3839, 0.0864, 0.1375], ["H", "4a", 0.0236, 0.1337, 0.2707], ["H", "4a", 0.0832, 0.0276, 0.1639], ["H", "4a", 0.1506, 0.1983, 0.4816], ["H", "4a", 0.2056, 0.3857, 0.7559], ["H", "4a", 0.288, 0.2273, 0.366], ["H", "4a", 0.3528, 0.4333, 0.4983], ["H", "4a", 0.4519, 0.2076, 0.7726], ["H", "4a", 0.4183, 0.453, 0.2289], ["O", "4a", 0.1086, 0.2724, 0.7034], ["O", "4a", 0.3126, 0.2839, 0.3289], ["O", "4a", 0.4497, 0.323, 1.0523], ["N", "4a", 0.3065, 0.2005, 0.5057], ["S", "4a", 0.2466, 0.302, 1.003], ["Cl", "4a", 0.4193, 0.0398, 0.9822]], "relaxed_in": "r²SCAN+rVV10", "starting_structure": "a measured one from the Crystallography Open Database"}, "ground_state": {"method": "r²SCAN+rVV10", "program": "dft", "energy_above_hull_meV_per_atom": 217, "magnetic_order": "none"}, "notes_on_the_results": {"on_the_method": {"known_error": "We have no test on crystals of molecules or on bands as narrow as its electrons' and holes', whose masses depend strongly on the functional, and whose real carriers often hop as small polarons."}}, "run_times": {"this_property": ["r²SCAN+rVV10 single point with band energies, 6 runs (42 atoms, 25 k-points): from 9 s (bands at 2 k-points) to 56 s (bands at 320 k-points) on 16 vCPUs (AMD EPYC), summing to 3.8 min.", "BoltzTraP2, band interpolation and Boltzmann transport (42 atoms, 10 bands, 488 irreducible k-points): 6 s on 4 vCPUs (AMD EPYC).", "Together these used 61 vCPU-minutes."]}}